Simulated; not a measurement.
{"formula": "LiV3O8", "space_group": "P2_1/m", "property": "the electronic and static permittivities, Born charges and optical vibrations at Γ", "method": {"name": "the dielectric response, starting from the crystal as relaxed in PBEsol", "program": "our DFT code", "run_in": "PBEsol", "as_run": ["Our DFT code calculated the response to a field and the vibrations at Γ by perturbation theory in PBEsol, for the relaxed crystal."], "by_quantity": ["birefringence: PBEsol, of the electrons alone, at long wavelengths; in size", "refractive index: PBEsol, of the electrons alone, at long wavelengths"], "in_general": "Perturbation theory gives the electronic permittivity and, except in most magnets, the Born charges. Where it can't take the ground state's functional, another stands in. Harmonic vibrations give the ions' part. Against measurements, r²SCAN's electronic permittivity was typically 5% off (HSE06's 2%), at worst 31% high or 66% low, and the top frequency 3%. Across 120 crystals, r²SCAN's static permittivity was typically 4% off below 20, and 21% above. Our DFT code gives the electrons' response and force constants. A repeat uses VASP. Our own scripts take slopes where runs give only forces or Berry phases, impose symmetry and sum rules, find the modes, and apply Gonze and Lee's formulas."}, "notes": ["Our DFT code calculated the response to a field and the vibrations at Γ by perturbation theory in PBEsol, for the relaxed crystal."], "caution": "Some of these results are doubtful; see the notes after them.", "structure": {"cell": {"a": 6.716, "b": 3.547, "c": 11.689, "beta": 104.62}, "sites": [["Li", "2e", 0.1826, 0.25, 0.1823], ["V", "2e", 0.6945, 0.25, 0.0387], ["V", "2e", 0.7298, 0.25, 0.3074], ["V", "2e", 0.8735, 0.25, 0.5813], ["O", "2e", 0.0506, 0.25, 0.4289], ["O", "2e", 0.1828, 0.25, 0.6751], ["O", "2e", 0.3939, 0.25, 0.9587], ["O", "2e", 0.5028, 0.25, 0.2212], ["O", "2e", 0.6719, 0.25, 0.4523], ["O", "2e", 0.77, 0.25, 0.6909], ["O", "2e", 0.8219, 0.25, 0.9388], ["O", "2e", 0.8717, 0.25, 0.1743]], "relaxed_in": "PBEsol", "starting_structure": "a calculated one from the Materials Project"}, "values": {"electronic_permittivity": 5.56, "static_permittivity": null, "refractive_index": 2.358, "birefringence": 0.678, "lowest_optical_vibration_at_Γ_in_cm⁻¹": 23, "highest_vibration_at_Γ_without_the_longitudinal_shift_in_cm⁻¹": 1038, "highest_vibration_at_Γ_with_the_longitudinal_shift_in_cm⁻¹": 1042}, "notes_on_the_results": {"notes": ["Electronic permittivity ε∞, with the ions held: 6.94 along b, and from 3.83 to 5.91 in the plane of a and c, with a mean of 5.56. Well below the gap and above the vibrations, the mean gives a refractive index of 2.358, and the birefringence is 0.678.", "Born charges in e, as means over directions, with their range over an element's sites: Li +1.50, V +4.73 to +5.66, O −2.88 to −1.39.", "The static permittivity is too unsure to count as a result. A polar vibration, at 27 cm⁻¹, is too near zero to tell whether the crystal would distort, since for such a vibration a real frequency under 48 cm⁻¹ can't be told from an imaginary one. As calculated, the static permittivity would be 126 along b, and from 7.57 to 29.8 in the plane of a and c, with a mean of 54.5. The polar vibrations' mean frequency, weighted by what each adds and taken over inverse squares, is only roughly 44 cm⁻¹.", "Optical vibrations at Γ, without the longitudinal shift, run from 23 to 1038 cm⁻¹, and number 69. The lowest one's kinetic energy is 93% Li, and the highest one's 74% O and 26% V. With the field that a long polar wave brings, the highest frequency in any direction is 1042 cm⁻¹."], "on_the_method": {"caveats": ["The static permittivity is too unsure to count as a result. A polar vibration, at 27 cm⁻¹, is too near zero to tell whether the crystal would distort, since for such a vibration a real frequency under 48 cm⁻¹ can't be told from an imaginary one."]}}, "run_times": {"this_calculation": ["Our DFT code, PBEsol DFPT Γ-point phonons, permittivity and Born charges with their ground state (24 atoms, 60 k-points, further k-points of its own for the field's response): 81 s on 16 vCPUs (Intel Xeon).", "Our DFT code, PBEsol DFPT Γ-point phonons with their ground state (24 atoms, 210 k-points): 94 s on 16 vCPUs (AMD EPYC).", "Together these used 47 vCPU-minutes."]}}